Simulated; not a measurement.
{"material": "amorphous SiO₂/largely crystalline HfO₂ with an oxide layer of 50% Lu and 50% Ti", "family": "dipole layers between amorphous silica and largely crystalline hafnia", "design": {"dopant": "Lu", "codopant": "Ti", "share": 50}, "added_cations_1e14_per_cm2": {"Lu": 3.63, "Ti": 3.63}, "method": "Learned potentials made this structure. NEP89 quenched the two films, and PET-MAD relaxed them, and then, with every mass set to 25 u, melted the middle of the stack at 5000 K, held it at 3200 K for 4.5 ps, cooled it to 1400 K in 9 ps and then to 100 K, and relaxed it. r²SCAN at 500 eV (PAW, Γ point, dipole correction) then relaxed it for up to 12 steps, towards 0.12 eV/Å. Atoms tagged 0 stayed where the potentials put them, and those tagged 2 moved as one body. The undoped stacks' and crystalline oxides' values were calculated beforehand in the DFT code, with the same PAW files. A threshold shift is the vacuum step of a blank, which is the same stack with a layer of HfO₂, less this stack's.", "check_against_measurements": "This method missed its check: for six elements, differences between mean shifts were 0.32 V off, where 0.25 was allowed and predicting no change gives 0.44. That supports a large change's direction, and not its size. The other quantities are unchecked. No measured shift was compared for Lu. Measured with Ti alone, in other stacks: about +0.25 V for 1 nm of its oxide (Maeng et al., Applied Physics Letters 96, 082905, 2010).", "limits": "There is no silicon channel, gate metal or fixed charge, and the layer was put at the interface by hand. The potentials have no explicit long-range electrostatics. PET-MAD's energies favour large dipoles more than r²SCAN's do, so it probably exaggerates differences between layers. The slab's free faces can set its gap. The melt's height is fixed by an assumed volume for each oxide, which the added thickness mostly repeats.", "note": "This is one small glass. Its step scatters from glass to glass by 0.6 to 1.2 V, depending on the layer, so only the mean of many is a prediction. A state's shares are as the DFT code divides it among the atoms, and another division would give other shares.", "zero_of_the_shifts": "The blank only adds HfO₂ to HfO₂, which should shift nothing, yet its vacuum step lies 0.26 ± 0.05 V from that of the stack with no layer, for an unknown cause. So the zero of these shifts is unsure by about that much, and those from the blank were mostly more negative than the measured ones. This layer's mean shift is negative from the blank and positive from the stack with no layer, so the calculation doesn't show which way it moves a threshold.", "threshold_shift_of_all_cells_V": {"mean": -0.128, "standard_error": 0.069, "cells": 127, "mean_from_the_stack_with_no_layer": 0.135}, "r2SCAN": {"vacuum_step_hafnia_less_silica_eV": -1.394, "slab_gap_eV": 3.128, "highest_filled_state_shares": {"O": 0.95, "Si": 0.0, "Hf": 0.04, "Ti": 0.0, "Lu": 0.0}, "lowest_empty_state_shares": {"O": 0.23, "Si": 0.0, "Hf": 0.05, "Ti": 0.7, "Lu": 0.01}, "threshold_shift_V": -0.55, "largest_force_left_eV_per_angstrom": 0.119, "dopants": {"Lu": {"effective_coordination_number": 5.44, "oxygen_bond_angstrom": 2.24, "share_of_its_oxygens_on_Si": 0.22, "share_of_its_oxygens_on_Hf": 0.67}, "Ti": {"effective_coordination_number": 4.55, "oxygen_bond_angstrom": 1.883, "share_of_its_oxygens_on_Si": 0.53, "share_of_its_oxygens_on_Hf": 0.47}}, "Si_O_Si_bridges": 42, "oxygens_on_one_Si": 12, "O_O_bonds": 0}, "structure_from_the_learned_potentials": {"cell_angstrom": [10.5, 10.5, 29.0], "elements": "O O O O O Si Si O Si Si Si Si O O O O O O Si O O O Si O Si Si O Si Si O O O O O O Si O O O O Si O O O O Si Si Si O O O Si Si Si O O O O O O O Si O O O Si O O Si Si O O Hf Hf O Hf Hf O Hf O O O O O Hf O O O O Hf O O Hf Hf Hf Hf Hf O Hf O O Hf Hf O O O O O O O O Hf O O Hf O Hf O O O O O Hf O O Hf O O O O O Hf O O O O Hf O Hf O O O Hf O O O O O O Ti Ti O O Ti Ti Lu Lu O O O Lu Lu O O O O", "tags": "1110001010101101001111000100110001011100111010110101001111011100011100002121211222111211111221211111222121112222222222212111111221222111211212221111111111111111111111", "positions_angstrom": [[7.201, 0.71, 9.743], [1.228, 7.751, 9.861], [0.461, 0.307, 12.118], [3.056, 2.138, 5.342], [9.836, 2.84, 7.635], [6.588, 8.017, 8.591], [7.813, 6.521, 10.783], [6.633, 6.939, 7.387], [2.718, 8.23, 9.397], [5.746, 5.693, 6.899], [6.062, 1.366, 10.704], [9.728, 3.36, 6.08], [9.149, 9.786, 10.581], [9.317, 2.119, 14.943], [7.892, 8.933, 8.437], [2.667, 0.842, 11.049], [4.562, 0.267, 6.509], [6.863, 2.815, 7.575], [7.665, 8.276, 13.386], [2.588, 4.927, 12.722], [6.513, 2.248, 12.005], [6.605, 7.279, 10.015], [1.737, 2.535, 6.176], [1.404, 1.349, 7.252], [3.181, 6.99, 6.755], [0.293, 6.408, 9.964], [0.522, 5.616, 8.584], [4.098, 9.515, 7.376], [9.443, 10.278, 12.099], [3.097, 9.696, 13.068], [2.936, 9.624, 8.527], [5.341, 8.984, 8.265], [10.031, 4.957, 6.205], [1.112, 2.896, 11.967], [1.696, 6.51, 6.354], [1.187, 1.466, 11.226], [3.465, 8.659, 10.776], [2.722, 8.079, 15.397], [3.284, 7.019, 8.389], [5.412, 4.876, 8.261], [3.576, 10.092, 11.555], [0.513, 1.657, 9.762], [7.627, 4.914, 10.848], [1.871, 3.975, 6.944], [4.517, 3.68, 14.113], [6.883, 3.196, 5.98], [4.09, 4.978, 13.283], [1.082, 4.467, 12.44], [3.531, 8.483, 6.253], [4.291, 6.364, 14.106], [0.426, 2.668, 5.22], [2.979, 9.564, 14.687], [5.512, 3.273, 8.375], [0.095, 1.511, 8.207], [9.24, 6.872, 10.121], [9.095, 9.037, 13.109], [0.576, 5.438, 11.222], [5.102, 5.048, 11.988], [6.562, 4.777, 5.85], [5.07, 0.204, 11.259], [8.527, 0.996, 12.556], [8.42, 10.245, 9.21], [9.449, 0.382, 8.109], [4.343, 6.039, 6.175], [8.344, 2.953, 5.372], [5.981, 10.188, 14.832], [5.446, 2.633, 9.851], [6.436, 9.338, 13.483], [0.892, 5.282, 7.045], [4.426, 1.811, 6.133], [4.299, 2.592, 7.556], [5.72, 2.302, 5.285], [7.635, 1.87, 23.35], [0.634, 2.904, 19.606], [2.382, 0.727, 23.77], [0.811, 8.259, 19.663], [4.134, 1.877, 23.35], [0.694, 4.401, 18.135], [9.374, 0.322, 18.395], [2.379, 5.98, 23.778], [0.632, 3.13, 21.771], [9.382, 8.42, 23.719], [9.502, 7.017, 19.55], [2.413, 9.475, 20.171], [4.157, 2.844, 19.668], [5.887, 0.726, 23.773], [2.749, 5.272, 16.272], [6.552, 1.195, 14.776], [2.392, 1.815, 19.435], [7.626, 2.848, 19.665], [9.419, 1.739, 19.927], [0.63, 5.656, 21.963], [4.13, 7.13, 23.347], [0.736, 8.535, 16.391], [9.383, 9.788, 22.241], [5.856, 5.554, 18.366], [7.713, 8.055, 19.703], [0.804, 9.664, 18.107], [9.288, 5.407, 18.224], [4.07, 6.937, 17.933], [9.38, 5.978, 23.78], [0.632, 1.873, 23.35], [5.884, 9.791, 22.245], [7.66, 1.446, 18.092], [5.882, 5.982, 23.777], [0.244, 1.762, 17.764], [7.667, 6.88, 17.756], [2.346, 4.264, 20.125], [7.635, 0.405, 21.952], [5.882, 3.169, 23.725], [9.383, 3.165, 23.733], [2.381, 9.794, 22.241], [2.379, 8.421, 23.713], [0.631, 8.382, 21.76], [7.633, 7.127, 23.35], [0.631, 0.408, 21.955], [9.382, 4.537, 22.258], [7.642, 3.128, 21.771], [5.878, 8.423, 23.719], [9.759, 7.245, 15.968], [4.133, 8.382, 21.761], [9.381, 4.274, 20.006], [2.417, 5.589, 18.472], [4.149, 9.728, 18.135], [1.728, 10.244, 15.491], [5.913, 0.281, 18.408], [9.467, 9.531, 20.071], [7.637, 8.377, 21.763], [4.131, 5.655, 21.964], [2.369, 2.434, 16.181], [4.136, 0.408, 21.957], [5.882, 4.543, 22.255], [2.384, 3.168, 23.725], [6.552, 9.417, 16.128], [5.454, 5.434, 16.356], [5.867, 1.687, 19.915], [0.63, 7.129, 23.347], [1.118, 7.148, 17.836], [4.096, 8.318, 19.599], [9.381, 0.722, 23.771], [7.676, 9.403, 18.252], [7.634, 5.654, 21.964], [2.379, 4.541, 22.254], [4.134, 3.13, 21.768], [5.929, 7.035, 19.749], [5.882, 9.537, 20.093], [4.59, 1.778, 17.713], [9.408, 9.652, 16.467], [0.166, 4.647, 13.764], [8.108, 8.332, 16.493], [7.946, 2.074, 13.913], [7.533, 4.34, 18.259], [5.859, 4.252, 20.115], [6.588, 4.079, 12.097], [3.967, 6.503, 15.906], [2.501, 0.76, 17.533], [0.371, 3.111, 16.04], [4.118, 4.317, 18.278], [7.625, 4.033, 13.628], [4.382, 10.259, 15.13], [8.954, 5.583, 14.625], [4.206, 3.386, 16.166], [7.665, 7.458, 14.776], [2.448, 6.969, 19.952], [9.341, 4.619, 16.355], [7.673, 7.036, 12.329]]}, "structure_after_r2SCAN": {"cell_angstrom": [10.5, 10.5, 29.0], "elements": "O O O O O Si Si O Si Si Si Si O O O O O O Si O O O Si O Si Si O Si Si O O O O O O Si O O O O Si O O O O Si Si Si O O O Si Si Si O O O O O O O Si O O O Si O O Si Si O O Hf Hf O Hf Hf O Hf O O O O O Hf O O O O Hf O O Hf Hf Hf Hf Hf O Hf O O Hf Hf O O O O O O O O Hf O O Hf O Hf O O O O O Hf O O Hf O O O O O Hf O O O O Hf O Hf O O O Hf O O O O O O Ti Ti O O Ti Ti Lu Lu O O O Lu Lu O O O O", "tags": "1110001010101101001111000100110001011100111010110101001111011100011100002121211222111211111221211111222121112222222222212111111221222111211212221111111111111111111111", "positions_angstrom": [[7.285, 0.796, 9.623], [1.302, 7.766, 9.899], [0.723, 0.287, 12.001], [3.056, 2.138, 5.342], [9.836, 2.84, 7.635], [6.588, 8.017, 8.591], [7.906, 6.534, 10.836], [6.633, 6.939, 7.387], [2.773, 8.233, 9.4], [5.746, 5.693, 6.899], [6.198, 1.43, 10.631], [9.728, 3.36, 6.08], [9.178, 9.886, 10.598], [9.913, 2.184, 15.082], [7.892, 8.933, 8.437], [2.906, 0.795, 10.924], [4.562, 0.267, 6.509], [6.863, 2.815, 7.575], [7.957, 8.392, 13.382], [2.967, 4.934, 12.64], [6.772, 2.298, 11.874], [6.704, 7.22, 9.983], [1.737, 2.535, 6.176], [1.404, 1.349, 7.252], [3.181, 6.99, 6.755], [0.39, 6.409, 9.978], [0.522, 5.616, 8.584], [4.098, 9.515, 7.376], [9.672, 10.365, 12.065], [3.57, 9.717, 13.011], [2.936, 9.624, 8.527], [5.341, 8.984, 8.265], [10.031, 4.957, 6.205], [1.506, 2.888, 11.836], [1.696, 6.51, 6.354], [1.44, 1.446, 11.11], [3.63, 8.631, 10.722], [3.415, 8.141, 15.351], [3.284, 7.019, 8.389], [5.412, 4.876, 8.261], [3.843, 10.076, 11.453], [0.616, 1.658, 9.73], [7.879, 4.938, 11.067], [1.871, 3.975, 6.944], [5.269, 3.92, 13.752], [6.883, 3.196, 5.98], [4.51, 5.174, 12.994], [1.463, 4.445, 12.328], [3.531, 8.483, 6.253], [4.784, 6.505, 13.869], [0.426, 2.668, 5.22], [3.56, 9.616, 14.608], [5.512, 3.273, 8.375], [0.095, 1.511, 8.207], [9.363, 6.889, 10.213], [9.389, 9.108, 13.06], [0.848, 5.431, 11.186], [5.432, 5.175, 11.667], [6.562, 4.777, 5.85], [5.322, 0.186, 11.189], [8.913, 1.151, 12.648], [8.442, 10.245, 9.199], [9.449, 0.382, 8.109], [4.343, 6.039, 6.175], [8.344, 2.953, 5.372], [6.491, 10.463, 14.86], [5.419, 2.61, 9.829], [6.831, 9.563, 13.53], [0.892, 5.282, 7.045], [4.426, 1.811, 6.133], [4.299, 2.592, 7.556], [5.72, 2.302, 5.285], [8.503, 1.855, 23.157], [1.51, 2.864, 19.434], [3.25, 0.712, 23.576], [1.602, 8.237, 19.491], [5.002, 1.862, 23.156], [1.558, 4.322, 17.945], [10.225, 0.345, 18.229], [3.247, 5.965, 23.584], [1.5, 3.115, 21.578], [10.25, 8.405, 23.526], [10.272, 7.016, 19.537], [3.243, 9.448, 19.991], [5.03, 2.851, 19.455], [6.755, 0.711, 23.58], [3.528, 5.282, 16.067], [6.913, 1.533, 14.807], [3.269, 1.81, 19.236], [8.487, 2.875, 19.468], [10.281, 1.755, 19.756], [1.497, 5.64, 21.769], [4.998, 7.115, 23.154], [1.423, 8.512, 16.213], [10.25, 9.773, 22.047], [6.706, 5.539, 18.134], [8.514, 8.066, 19.529], [1.651, 9.592, 17.937], [10.237, 5.488, 18.133], [4.86, 6.959, 17.685], [10.248, 5.963, 23.587], [1.499, 1.858, 23.157], [6.751, 9.776, 22.051], [8.526, 1.48, 17.928], [6.75, 5.967, 23.583], [1.136, 1.73, 17.589], [8.582, 6.965, 17.537], [3.229, 4.272, 19.914], [8.502, 0.39, 21.759], [6.749, 3.153, 23.531], [10.251, 3.15, 23.539], [3.249, 9.779, 22.048], [3.247, 8.406, 23.52], [1.499, 8.366, 21.567], [8.5, 7.112, 23.156], [1.499, 0.393, 21.761], [10.25, 4.522, 22.064], [8.509, 3.113, 21.578], [6.746, 8.408, 23.526], [10.404, 7.454, 15.493], [5.001, 8.367, 21.568], [10.279, 4.277, 19.838], [3.238, 5.553, 18.243], [4.976, 9.76, 17.984], [2.287, 10.277, 15.359], [6.76, 0.287, 18.207], [10.316, 9.545, 19.882], [8.505, 8.362, 21.57], [4.999, 5.639, 21.771], [3.21, 2.489, 15.945], [5.003, 0.393, 21.764], [6.75, 4.527, 22.061], [3.252, 3.153, 23.531], [7.246, 9.785, 16.118], [6.259, 5.443, 16.088], [6.728, 1.708, 19.724], [1.498, 7.114, 23.153], [1.602, 6.974, 17.664], [4.914, 8.335, 19.394], [10.249, 0.706, 23.577], [8.502, 9.434, 18.094], [8.502, 5.639, 21.77], [3.247, 4.526, 22.06], [5.002, 3.115, 21.574], [6.75, 7.024, 19.483], [6.736, 9.524, 19.901], [5.437, 1.799, 17.506], [10.186, 9.721, 16.354], [0.628, 4.562, 13.699], [8.818, 8.467, 16.333], [8.541, 2.228, 14.064], [8.418, 4.415, 18.095], [6.696, 4.267, 19.893], [6.785, 4.057, 12.286], [4.742, 6.51, 15.716], [3.324, 0.774, 17.311], [1.164, 3.192, 15.893], [4.973, 4.316, 18.022], [8.113, 4.04, 13.709], [4.884, 10.412, 15.131], [9.5, 5.657, 14.566], [5.094, 3.338, 15.889], [8.037, 7.58, 14.78], [3.255, 6.974, 19.659], [10.225, 4.805, 16.235], [7.748, 7.22, 12.309]]}, "run_times": ["melt and quench of 2 cells with the learned potential PET-MAD, 64 runs (166 atoms): 2,174 to 5,168 s each on 4 vCPUs (AMD EPYC, Intel Xeon).", "r²SCAN relaxation, 128 runs (166 atoms): 127 to 1,199 s each on 16 vCPUs (AMD EPYC, Intel Xeon).", "HSE06 single point, 3 runs (166 atoms): 508 to 997 s each on 16 vCPUs (AMD EPYC, Intel Xeon)."]}